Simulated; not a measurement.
{"material": "amorphous Ti₆₀Ta₄₀ oxide", "nominal_atomic_percent": {"O": 68.75, "Ta": 12.5, "Ti": 18.75}, "how_its_cells_were_made": "The learned potential PET-MAD-S 1.6 cooled 6 melts of about 96 atoms (starting temperature 3900 to 4100 K) at 86 to 90 K/ps, with its pressure corrected to DFT's, to 45% of their starting temperature, and then to 300 K in a few ps. VASP, in r²SCAN+rVV10 without spin, then relaxed each glass's atoms and volume at 0 K. Springs kept the hot anions from pairing. So fast a quench leaves more disorder than a real glass has, and the composition may really crystallise or unmix.", "cell": "Number 2 of 6. One cell's values scatter about the glass's.", "atoms_in_the_cell": {"O": 66, "Ta": 12, "Ti": 18}, "structure": {"method": "A learned potential's quench, last relaxed in r²SCAN+rVV10 by our DFT code.", "cubic_cell_side_angstrom": 10.714, "positions_angstrom": {"O": [[2.05, 3.02, 8.85], [3.47, 3.58, 1.44], [10.68, 3.39, 6.3], [0.3, 1.64, 3.31], [9.71, 0.11, 0.23], [6.55, 4.41, 5.67], [2.15, 6.09, 8.79], [3.22, 0.87, 0.57], [0.24, 6.39, 1.42], [0.83, 9.69, 2.47], [7.13, 8.42, 1.56], [4.92, 0.61, 9.04], [3.73, 1.82, 4.1], [8.26, 6.01, 1.08], [2.34, 0.64, 8.53], [2.05, 10.13, 4.79], [7.0, 4.33, 2.61], [3.63, 5.39, 5.44], [0.72, 9.13, 7.98], [7.17, 0.29, 10.58], [6.53, 10.63, 2.7], [1.39, 4.26, 0.21], [2.65, 2.69, 6.47], [2.43, 7.56, 3.79], [8.96, 8.63, 0.08], [9.87, 4.68, 4.06], [8.18, 6.89, 8.93], [4.22, 2.79, 9.72], [5.41, 6.98, 3.91], [10.23, 2.12, 8.87], [4.71, 4.34, 3.45], [0.77, 1.92, 0.63], [7.32, 1.48, 8.29], [1.37, 9.75, 10.51], [8.66, 2.14, 4.4], [10.16, 4.9, 9.6], [2.83, 6.77, 0.65], [6.5, 3.65, 9.54], [7.59, 9.01, 4.22], [6.58, 9.54, 7.66], [10.4, 8.8, 5.44], [5.27, 2.64, 7.26], [0.51, 0.84, 6.5], [5.82, 5.73, 7.97], [10.62, 6.37, 7.01], [8.39, 4.35, 7.55], [5.09, 7.69, 6.52], [4.62, 8.66, 1.57], [0.18, 7.41, 9.59], [10.17, 7.42, 3.54], [9.0, 0.09, 2.64], [9.83, 4.02, 1.66], [7.92, 7.3, 6.47], [5.34, 5.77, 0.75], [1.62, 3.7, 4.16], [5.85, 2.35, 1.07], [8.68, 10.63, 5.91], [4.1, 0.36, 6.77], [4.57, 9.33, 4.3], [6.18, 0.7, 5.36], [9.34, 10.19, 8.49], [3.72, 8.6, 9.61], [8.51, 2.48, 10.65], [2.45, 7.76, 6.43], [6.08, 7.74, 9.77], [8.0, 6.38, 3.84]], "Ta": [[3.71, 0.18, 4.94], [5.33, 4.1, 1.61], [1.32, 6.12, 10.56], [6.49, 7.62, 7.75], [10.18, 3.31, 0.01], [7.82, 0.48, 4.36], [6.52, 4.08, 7.68], [2.59, 2.68, 0.09], [3.75, 7.19, 5.16], [9.54, 5.8, 2.52], [3.07, 10.33, 9.88], [6.36, 5.31, 4.11]], "Ti": [[6.05, 1.93, 10.05], [9.37, 5.72, 8.15], [5.89, 8.94, 2.94], [0.83, 2.37, 7.45], [0.06, 0.54, 1.98], [10.4, 3.06, 4.49], [8.76, 7.83, 4.87], [6.02, 0.48, 7.28], [1.29, 7.3, 7.74], [8.04, 10.08, 1.15], [8.77, 1.04, 9.42], [4.49, 7.49, 0.24], [10.27, 10.11, 6.79], [7.69, 7.32, 0.04], [10.51, 9.26, 9.75], [3.17, 3.54, 4.78], [3.61, 2.06, 8.0], [1.02, 8.67, 3.95]]}}, "density": {"method": "The volume that VASP's r²SCAN+rVV10 gave after the learned potential's quench.", "known_error": "It was 4% from the measured density (root mean square) in 45 oxide glasses and dense films.", "g_per_cm3": 5.52}, "thermal_conductivity": {"method": "Calculated by the harmonic theory of Allen and Feldman, in r²SCAN+rVV10 without spin, by our plane-wave PAW DFT code. That relaxed the cell's atoms again at its volume, to 0.003 eV/Å, and found its force constants by perturbation theory, at 500 eV and Γ. They were interpolated to 4×4×4 wavevectors, with the long-ranged forces of the Born charges. A mode's diffusivity sums its couplings to the others by the heat flux, and we gave that sum's delta function a Gaussian's standard deviation of 1.2 meV, which is four spacings of the lower half of the modes. The modes have Bose–Einstein statistics, and the structure is frozen at every temperature. Anharmonicity, the long free paths of sound waves, any electrons' heat and a film's interfaces are left out.", "known_error": "It usually reads low, and it failed its check on films. For about 55 bulk oxide glasses at room temperature, it gave a median 0.8 of the measured value, and 0.65 to 1.1 for eight in ten. About a quarter of those were measured as diffusivities, which we multiplied by our own heat capacities. For 19 oxide and nitride films the median was 0.8 too, but that range was 0.5 to 1.6, and it predicted the changes between one laboratory's films no better than assuming none. In–Zn and In–Ga–Zn oxides read 0.45 to 0.75, and no oxide of Hf or Zr could be checked. Other temperatures are nearly unchecked, and the cold values can be much lower still, as Si₃N₄'s was at 100 K.", "at_300_k_w_per_m_k": 0.825, "along_x_y_and_z_at_300_k_w_per_m_k": [0.933, 0.754, 0.789], "by_temperature_w_per_m_k": {"100 K": 0.398, "150 K": 0.558, "200 K": 0.676, "250 K": 0.762, "300 K": 0.825, "400 K": 0.908, "500 K": 0.957, "600 K": 0.987}}, "dielectric_response": {"method": "Perturbation theory in r²SCAN+rVV10 by our DFT code, on a shifted 2×2×2 mesh, with the ions' part from the harmonic modes at Γ. One soft mode can dominate that part in a cell.", "known_error": "These weren't themselves checked against measurements. In 356 oxide cells both constants were a median 2% above those of a method in VASP, whose static constant erred by about 25% against measured oxides. That one was 1.6 to 1.8 times too high for five of nine films with much La or Zr, and only 0.4 to 0.6 of the four highest measured constants, those of Nb₂O₅, SrTa₂O₆, LaLuO₃ and a bismuth borate.", "electronic_dielectric_constant": 4.77, "static_dielectric_constant": 20.9, "mean_born_charges_e": {"O": -2.52, "Ta": 6.29, "Ti": 5.06}}, "run_times": ["r²SCAN+rVV10 relaxation, perturbation theory with a field and Allen–Feldman sums in our DFT code (96 atoms): 435 s on 16 vCPUs (AMD EPYC)."]}